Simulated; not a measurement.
{"formula": "CsErCdTe3", "space_group": "Cmcm", "property": "point defect", "of": {"defect": "Zr on Er's site"}, "method": {"name": "r²SCAN+rVV10 supercell at one k-point, searched from several starting structures in PBEsol, corrected for its size, and set against HSE06's band edges", "program": "VASP 6.6.1, with our DFT code for the band edges and the permittivity, and pydefect 0.10.1 for the correction"}, "notes": ["Charges from +1 to −1 were calculated, in a supercell of 48 atoms whose images lie 10.7 Å apart. There, at one mean-value k-point, away from Γ, VASP relaxed eleven defect structures with PBEsol, and then, with r²SCAN+rVV10, the best at each charge that the defect held. A relaxation stops, often at its first step in the second functional, once it is predicted to gain under 4 meV more in the first or 8 meV in the second, and that gain is counted. One that runs out of steps may have up to 50 meV left. The size correction (after Kumagai and Oba) uses a static permittivity of 7.3 to 14.3 by axis.", "Where Zr has a partly filled d or f shell, its levels are less sure, since r²SCAN misplaces such a shell.", "Each charge's spin was chosen at a k-point that splits degenerate levels, and in PBEsol unless another came close there, so a higher one may be the true one. Only the nearest neighbours are listed, so longer bonds may be left out.", "The remaining notes are on the crystal's structure and ground state.", "Er is calculated as trivalent, with its 4f electrons held in the core, so their moment and levels are left out. Its PAW file is pslibrary's, regenerated with an added f projector that was set by agreement with VASP.", "The gap in r²SCAN+rVV10 is typically 20 to 30% too narrow, by our tests.", "With spin–orbit coupling a gap in r²SCAN+rVV10 is usually too narrow, so it needn't be nearer the real one than the gap without.", "The ground state's values with spin–orbit coupling are our DFT code's without it, plus the changes that VASP finds in r²SCAN, since our DFT code can't add it with our PAW files that hold 4f electrons in the core."], "caution": "The crystal's structure or ground state is in some doubt; see the notes after the results.", "structure": {"cell": {"a": 4.465, "b": 16.732, "c": 11.707}, "sites": [["Cs", "4c", 0, 0.2511, 0.25], ["Er", "4a", 0, 0, 0], ["Cd", "4c", 0, 0.5416, 0.25], ["Te", "4c", 0, 0.9362, 0.25], ["Te", "8f", 0, 0.3762, 0.5435]], "relaxed_in": "r²SCAN+rVV10", "starting_structure": "a measured one from the Crystallography Open Database"}, "values": {"host_band_gap_eV": 2.2, "stable_charges": [1, 0, -1], "transition_levels": [{"charges": "+1/0", "above_valence_band_eV": 1.13, "below_conduction_band_eV": 1.07}, {"charges": "0/-1", "above_valence_band_eV": 1.91, "below_conduction_band_eV": 0.29}], "formation_energy_with_fermi_level_at_valence_band_top_eV": {"+1": -0.56, "0": 0.57, "-1": 2.47}, "formation_energy_with_fermi_level_in_mid_gap_eV": 0.54, "growth_for_these_energies": {"favours_the_defect": "most", "chemical_potentials_from_elements_at_0_K_eV": {"Zr": -1.09, "Er": -2.7}, "in_equilibrium_with": ["solid Cs₂Cd₃Te₄ from the Materials Project", "solid CsErTe₂ (structure by analogy)", "solid CsZr₅Te₈ from Alexandria"]}, "unpaired_electrons_outside_4f_shells": {"+1": 0, "0": 1, "-1": 2}, "capture_of_a_carrier": {"charge_before": 0, "captures": "hole", "zero_phonon_line_eV": 1.13, "relaxation_energy_eV": 0.26, "mean_phonon_energy_meV": 15, "huang_rhys_factor": 17.8, "classical_barrier_to_nonradiative_capture_eV": 0.7, "emission_peak_if_radiative_eV": 0.86, "emission_width_at_300_K_eV": 0.28}}, "ground_state": {"method": "r²SCAN+rVV10", "program": "our DFT code", "energy_above_hull_meV_per_atom": 0, "magnetic_order_without_4f_moments": "none"}, "notes_on_the_results": {"notes": ["Aligned by the mean electrostatic potential, HSE06's valence-band top lies 0.21 eV below r²SCAN+rVV10's, and its conduction-band bottom 0.15 eV above r²SCAN+rVV10's, whose gap is 1.84 eV with the supercell's settings. These values leave out spin–orbit coupling, which narrows the ground state's gap by 0.26 eV. The 4f electrons of Er are held in the core, so any band edge, level or trapping that they would bring is left out. Unless it is said below, a deep level stays put while those edges move, so its depth changes by that edge's shift.", "At a charge of +1, it has 6 Te at 2.96 to 3.03 Å and 4 Cd at 3.74 to 3.77 Å, where Er had 6 Te at 3.09 to 3.12 Å and 4 Cd at 3.75 Å. At a charge of 0, with one unpaired electron and 90% of the atoms' spin on one Zr, it has 6 Te at 3.04 to 3.08 Å and 4 Cd at 3.74 Å, where Er had 6 Te at 3.09 to 3.12 Å and 4 Cd at 3.75 Å. At a charge of −1, with two unpaired electrons and 80% of the atoms' spin on one Zr, it has 6 Te at 3.08 to 3.11 Å and 4 Cd at 3.70 to 3.73 Å, where Er had 6 Te at 3.09 to 3.12 Å and 4 Cd at 3.75 Å.", "At a charge of 0 the defect can capture a hole from the valence-band top, which frees 1.13 eV. The atoms then move, by 2.6 amu^½ Å in mass-weighted distance, and give 0.26 eV to phonons, so the emission peaks at 0.86 eV. Of that relaxation, 0.13 eV is the correction for the cell's size, mostly for the ions' polarisation beyond it. The motion and its forces are only those within the cell. By the forces that set off that motion, the phonons' mean energy is 15 meV, and so the Huang–Rhys factor is 18. That makes the band 0.15 eV wide at half its height in the cold, and 0.28 eV at 300 K. The two states' parabolas cross 0.70 eV up, which is the classical barrier to capture without light. Any error in HSE06's gap passes into these energies. Stiff modes rule the phonons' mean energy, so the Huang–Rhys factor is a lower bound. In our tests in GaN, this method's emission peaks were 0.15 to 0.9 eV too low.", "With the Fermi level less than 0.56 eV above the valence-band top its energy is below zero, so it would form until it had pushed the Fermi level back.", "The remaining notes are on the crystal's structure and ground state.", "The ground state's band edges weren't searched for again with spin–orbit coupling, so its gap with that may be too wide."], "on_the_method": {"known_error": "Twenty donors' levels were 0.15 eV from measured ones on average, but the seven deeper than 0.1 eV were 0.4 off and the worst 1.4; formation energies were 0.5 eV off for Schottky and Frenkel pairs, nearly all in halides, and a like calculation of neutral oxygen vacancies was 0.8 eV off."}}, "run_times": {"this_property": ["Our DFT code, r²SCAN single point, 2 runs (12 atoms): 7 s (24 k-points) and 13 s (120 k-points) on 4 vCPUs (AMD EPYC).", "Our DFT code, r²SCAN single point with band energies (12 atoms, 24 k-points, bands at 48 k-points): 9 s on 16 vCPUs (AMD EPYC).", "Our DFT code, r²SCAN single point with band energies, 2 runs (12 atoms): 7 s (24 k-points, bands at 8 k-points) and 11 s (81 k-points, bands at 4 k-points) on 4 vCPUs (AMD EPYC).", "Our DFT code, HSE06 single point with band energies (12 atoms, 24 k-points, bands at 1 k-point): 2.1 min on 16 vCPUs (Intel Xeon).", "Our DFT code, r²SCAN DFPT Γ-point phonons, permittivity and Born charges with their ground state (12 atoms, 48 k-points, 256-point k-mesh for the field's response in a reduced basis): 13 min on 16 vCPUs (Intel Xeon).", "pydefect, finite-size charge corrections, 13 runs: 2 to 3 s each on 4 vCPUs (AMD EPYC), summing to 36 s.", "Its runs, timed or not, include those on the perfect crystal, and any on an element, but not those behind its hull of competing phases."]}}